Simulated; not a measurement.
{"formula": "ZrS2", "space_group": "I4/m", "property": "band gap", "method": {"name": "HSE06, without phonons or spin–orbit coupling, but for the values that name the coupling", "program": "dft", "known_error": "In our tests on 150 semiconductors to which it gave 1 to 4 eV, HSE06 missed the measured gap by 0.3 eV on average, and was up to about 1 eV too narrow in ionic ones."}, "notes": ["HSE06's band edges were sought on its k-mesh, at points where the ground state's bands lie at or near their edges, and where its own levels pointed to a narrower gap. So a place that symmetry doesn't fix is usually taken from those bands, and is only rough.", "Coordinates of k are in the reciprocal axes of the conventional cell."], "caution": "The crystal's structure or ground state is in some doubt; see the notes after the results.", "structure": {"cell": {"a": 13.18, "c": 3.705}, "sites": [["Zr", "8h", 0.1604, 0.3313, 0], ["S", "8h", 0.038, 0.6672, 0], ["S", "8h", 0.3027, 0.6488, 0]], "relaxed_in": "r²SCAN+rVV10", "starting_structure": "a calculated one from the Open Quantum Materials Database"}, "values": {"band_gap_eV": 1.97, "gap_type": "indirect, but nearly direct", "valence_top_at": "near k = (0.23, 0.42, 0)", "conduction_bottom_at": "near k = (0.17, 0.67, 0)", "least_direct_gap_eV": 2.0, "least_direct_gap_at": "near k = (0.23, 0.42, 0)", "band_gap_with_spin_orbit_eV": 1.97}, "measured": ["Measured on ZrS2 (P-3m1): band gap 1.82 eV.", "Measured on ZrS2 (P-3m1): band gap 1.68 eV (n-type)."], "ground_state": {"method": "r²SCAN+rVV10", "program": "dft", "energy_above_hull_meV_per_atom": 65, "band_gap_eV": 1.46, "magnetic_order": "none"}, "notes_on_the_results": {"notes": ["At their nearest, the two edges' k-points lie 0.12 Å⁻¹ apart.", "Spin–orbit coupling doesn't change the gap in r²SCAN on this structure, and so is taken not to change HSE06's.", "The remaining notes are on the crystal's structure and ground state.", "The crystal lies 65 meV per atom above another structure of this formula, in space group P-3m1."]}, "run_times": {"this_property": ["HSE06 single point with band energies (12 atoms, 40 k-points, bands at 6 k-points): 19 s on 16 vCPUs (AMD EPYC).", "r²SCAN single point, 2 runs (12 atoms): 7 s (48 k-points) and 12 s (135 k-points) on 4 vCPUs (AMD EPYC).", "r²SCAN single point with band energies, 3 runs (12 atoms, 48 k-points): from 13 s (bands at 36 k-points) to 18 s (bands at 39 k-points) on 4 vCPUs (AMD EPYC), summing to 47 s.", "r²SCAN+SOC single point with band energies (12 atoms, 48 k-points, with a search for the band edges over many further k-points): 9 s on 16 vCPUs (AMD EPYC).", "Together these used 12 vCPU-minutes.", "Of these, the runs added for a study of the band edges with spin–orbit coupling (methods run: r²SCAN, r²SCAN+SOC) used 6.8 vCPU-minutes.", "A calculation may also rest on runs that weren't added for it."]}}